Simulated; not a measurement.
{"formula": "TlRuSbO6", "space_group": "P312", "property": "relaxed structure and formation energy", "method": {"name": "r²SCAN", "program": "our DFT code", "known_error": "On oxides and halides in our tests, it missed measured formation enthalpies by 0.07 eV per atom and volumes by 1% on average. Its competing phases and elements may have used any of our builds. Put on one zero, their energies agreed within 0.13 meV per atom in nine of ten, but about one magnetic run in fifty ended in another state."}, "notes": ["A learned potential took the relaxation's first steps, and DFT finished it. No distortion of lower symmetry was looked for, except any that an order of spins or orbitals brings, so the crystal may be unstable against one.", "The values with spin–orbit coupling rest on a further run, with no atom moved and the spins started along c. All the others leave it out. In our tests on six compounds, our DFT code and VASP differed by 0.01 eV per atom on average in the coupling's effect on the formation energy.", "The hull is built from a list of measured and predicted phases of these elements, in the same method. Most of those were relaxed by a learned potential and then loosely by DFT, which in a few left the potential's cell as it was.", "In our tests the cohesive energies of 22 transition metals missed by 0.4 eV per atom on average, and a compound carries its elements' errors in proportion.", "Without spin–orbit coupling, which lowers free atoms of Tl, Pb, Bi and Po, the cohesive energy is too high.", "The states at the Fermi level are averaged over about 0.1 eV.", "Our list of phases has no other structure of this formula, so none was compared.", "Without a U, r²SCAN can turn an insulating oxide or halide with moments into a metal.", "The magnetic orders were compared without spin–orbit coupling, which is strong on Ru, and can change which is lowest.", "r²SCAN can give a metal moments that are too large, or that the real one lacks, and can choose the wrong order."], "structure": {"cell": {"a": 5.253, "c": 4.755}, "sites": [["Tl", "1a", 0, 0, 0], ["Ru", "1d", "1/3", "2/3", 0.5], ["Sb", "1f", "2/3", "1/3", 0.5], ["O", "6l", 0.0027, 0.3669, 0.7257]], "relaxed_in": "r²SCAN", "before_relaxation": {"source": "a calculated one from the Alexandria database", "space_group": "P312", "cell": {"a": 5.331, "c": 4.903}, "sites": [["Tl", "1a", 0, 0, 0], ["Ru", "1d", "1/3", "2/3", 0.5], ["Sb", "1f", "2/3", "1/3", 0.5], ["O", "6l", 0.0051, 0.3735, 0.7235]]}}, "values": {"formation_energy_eV_per_atom": -1.179, "energy_above_hull_meV_per_atom": 49, "cohesive_energy_eV_per_atom": 4.29, "band_gap_eV": 0.0, "states_at_fermi_level_per_eV_per_atom": 0.17, "unenhanced_sommerfeld_coefficient_mJ_per_K2_per_mol_of_atoms": 0.39, "density_g_per_cm3": 7.65, "volume_Å3_per_atom": 12.63, "magnetic_order": "ferromagnetic", "kind_of_order_is_decided_in_this_method": true, "net_moment_μB_per_formula_unit": 2.03, "formation_energy_with_spin_orbit_eV_per_atom": -1.161, "band_gap_with_spin_orbit_eV": 0.0, "states_at_fermi_level_with_spin_orbit_per_eV_per_atom": 0.16, "dimensions_of_bonding": 3, "is_polar": false, "nearest_neighbours_Å": {"Ru–O": 1.98, "Sb–O": 2.0, "Tl–O": 2.32}, "neighbours": {"Tl": "6 O at 2.32 Å [TlO₆ octahedron]", "Ru": "6 O at 1.98 Å [RuO₆ octahedron, angles 81 to 93°]", "Sb": "6 O at 2.00 Å [SbO₆ octahedron, angles 80 to 94°]", "O": "1 Ru at 1.98 Å, 1 Sb at 2.00 Å (Ru–O–Sb 99°) and 1 Tl at 2.32 Å"}, "shortest_distances_of_other_pairs_Å": {"Ru–Sb": 3.03, "Tl–Ru": 3.85, "Tl–Sb": 3.85}, "lowest_mixture_of_other_formulas": [{"formula": "TlSbO4", "space_group": "P2_1/c", "share_of_atoms": 0.667, "formation_energy_eV_per_atom": -1.246, "structure_is_by_analogy": true}, {"formula": "RuO2", "space_group": "P4_2/mnm", "share_of_atoms": 0.333, "formation_energy_eV_per_atom": -1.193, "structure_is_from": "the Materials Project"}], "energy_above_that_mixture_meV_per_atom": 49}, "notes_on_the_results": {"notes": ["Through its 6 O, Tl shares corners with 6 Ru and 6 Sb. Through its 6 O, Ru shares edges with 3 Sb, and corners with 6 Tl. Through its 6 O, Sb shares edges with 3 Ru, and corners with 6 Tl.", "The formation energy is relative to hcp Tl, hcp Ru, rhombohedral Sb and O₂ molecules.", "A distortion to a lower symmetry strains the crystal by up to 0.5% and shifts atoms by up to 0.01 Å, which is averaged out in the structure that is given. Before that averaging, Ru has 6 O (2 at 1.96, 2 at 1.97 and 2 at 2.00 Å).", "It has no gap, as the valence and conduction bands overlap, by at least 0.48 eV.", "With spin–orbit coupling it has no gap, as the valence and conduction bands, of both spins together, overlap by at least 0.46 eV. Without it there is none, as they overlap by at least 0.48 eV. The two overlaps come from different k-points, so a change in them needn't all be the coupling's."]}, "run_times": {"relaxation_and_ground_state": ["The learned potential PET-MAD, first guess at the structure, which DFT may not use (9 atoms): 16 s on 4 vCPUs (Intel Xeon).", "Our DFT code, r²SCAN single point, 14 runs: from 13 s (9 atoms, 7×7×7 k-mesh, light settings) to 40 s (9 atoms, 288 k-points, spin-polarised, light settings) on 4 vCPUs (Intel Xeon), summing to 6.2 min.", "Our DFT code, r²SCAN single point, 12 runs (spin-polarised): from 18 s (18 atoms, 120 k-points, light settings) to 4.5 min (36 atoms, 384 k-points) on 16 vCPUs (Intel Xeon), summing to 10 min.", "Our DFT code, r²SCAN relaxation, 6 runs (spin-polarised): from 20 s (9 atoms, 392 k-points, 7 steps) to 4.8 min (36 atoms, 96 k-points, 12 steps) on 16 vCPUs (Intel Xeon), summing to 9.8 min.", "Our DFT code, r²SCAN single point with band energies, 2 runs (9 atoms, 768 k-points, spin-polarised): 25 s (bands at 16 k-points) and 70 s (bands at 529 k-points) on 16 vCPUs (Intel Xeon).", "Our DFT code, r²SCAN single point with density of states (9 atoms, 192 k-points, 1,536-point k-mesh for the density of states, spin-polarised): 24 s on 16 vCPUs (Intel Xeon).", "Our DFT code, r²SCAN+SOC single point with density of states (9 atoms, 192 k-points, 1,536-point k-mesh for the density of states): 1.9 min on 16 vCPUs (Intel Xeon).", "Our DFT code, r²SCAN+SOC single point with band energies (9 atoms, 192 k-points, bands at 18 k-points): 35 s on 16 vCPUs (Intel Xeon).", "Together these used 7.0 vCPU-hours."]}}